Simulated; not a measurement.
{"material": "Co(0001) on ZnWO₄(010) (wolframite structure)", "family": "metal films on oxides and halides", "design": {"metal": "Co(0001)", "substrate": "ZnWO4(010)"}, "interface": "Co(0001) on ZnWO₄(010) (wolframite structure)", "metal_structure": "hcp", "model": "A clean film on a clean face, at 0 K. It is strained to a common cell with at least six of its atoms to a layer, and never to a smaller one or a multiple of that, even where the two lattices match, so it usually meets the face at many different sites. The work of adhesion is the work to part them, or twice the metal's surface energy if that is less. The contact angle follows from it by the Young–Dupré equation.", "method": "r²SCAN+rVV10 with PAW at 450 eV, in the DFT code. The learned potential PET-MAD searched for the face's reconstruction and the film's placing, and DFT relaxed the lowest that it found, with the ceramic's lower half held and the film's outer layers rigid. There is no dipole correction. Each material's crystal and surface energy, and an insulator's band edges, were calculated once beforehand, and aren't among this design's timed runs.", "check_against_measurements": {"summary": "The work of adhesion was compared with published wetting, mostly read at second hand (Harding 1970, Ogino 1973, Li 1992, Gladkikh 2015, and others). Nearly all is of liquid drops, whose works were divided by 0.78, the median ratio of the liquids' measured tensions to the calculated surface energies. On 46 pairs, changes were 0.73 J/m² off, against 0.84 for predicting none, but changes of substrate alone were no better than predicting none, and Fe, Co and Ni on silica came out about 1 J/m² too low. So the least change is supported only for a change of metal. A single contact angle, fitted to all pairs, does better, at 0.60. Pairs that reacted in the laboratory were left out, though some are allowed here, such as Ti on MgO. The angle was not scored, and the height and the barrier are unchecked. Three pairs that were found later, on Y₂O₃ and BaTiO₃, were missed by 0.4 to 0.6 J/m², and leave those figures nearly as they are. Only 16 of the listed crystals were compared, so the rest are unchecked, as are films of Sb, Bi and compounds.", "properties": {"work of adhesion": {"bar": "missed, with an error in a change of 0.73 J/m² where at most 0.45 was allowed, and 73% of signs right where 80% were needed", "least_change_taken_as_resolved": "0.8 J/m²"}}, "failed": {"a work of adhesion's change between two substrates": "an error in a change of 0.68 J/m², against a bar of 0.45 and 0.60 for predicting no change"}}, "warnings": ["A barrier below about 1 eV may be no barrier at all, since r²SCAN's Fermi level stops near its own conduction edge, which lies up to 0.8 eV below HSE06's.", "The pair was screened for reactions by a potential with no spin, which can miss this metal's.", "There is no Hubbard U, and no spin unless the metal is a magnet, so electrons that pass to the oxide's cations are poorly described."], "work_of_adhesion_J_per_m2": 1.07, "work_to_part_J_per_m2": 1.07, "work_to_part_before_sides_relax_J_per_m2": 1.59, "work_to_part_by_PET_MAD_J_per_m2": 1.0, "given_back_as_sides_relax_J_per_m2": {"film": 0.09, "ceramic": 0.43}, "contact_angle_degrees": 126, "metal_surface_energy_J_per_m2": 2.55, "ceramic_surface_energy_mean_of_both_faces_J_per_m2": 0.68, "first_layer_above_highest_ceramic_atom_angstrom": 1.91, "first_layer_to_nearest_ceramic_atom": {"Co–O": {"least_angstrom": 2.01, "mean_angstrom": 2.42, "film_atoms": 13, "film_atoms_near_the_least": 6, "near_means_within_angstrom": 0.35}, "Co–Zn": {"least_angstrom": 2.47, "mean_angstrom": 3.02, "film_atoms": 13, "film_atoms_near_the_least": 4, "near_means_within_angstrom": 0.35}, "Co–W": {"least_angstrom": 3.34, "mean_angstrom": 3.74, "film_atoms": 13, "film_atoms_near_the_least": 8, "near_means_within_angstrom": 0.35}}, "in_the_top_angstrom_of_a_cell_of_the_bare_face": "2 O and 1 Zn", "area_angstrom2": 68.5, "film_principal_strains": [0.0392, -0.0365], "angle_as_laid_between_film_shortest_in_plane_bond_and_face_shortest_repeat_degrees": 8.6, "k_mesh": [4, 3, 1], "electron_barrier_with_HSE06_edges_eV": 0.63, "ceramic_HSE06_gap_on_its_mesh_eV": 4.42, "barrier_range_over_the_middle_atoms_eV": 0.15, "barrier_definition": "The bulk's HSE06 conduction edge, lined up on the electrostatic potential at the slab's middle atoms, less the slab's r²SCAN+rVV10 Fermi level. The range is the span of those atoms' line-ups. That span is between single sites of a thin, relaxed slab, and isn't the mean's error. In 173 test designs the innermost atoms alone moved the mean by at most about 0.25 eV.", "bulk_HSE06_and_r2SCAN_edges_seconds_on_16_CPUs": 89, "crystals": ["ZnWO₄ is indexed in P2/c, with a = 4.657 Å, b = 5.696 Å, c = 4.901 Å, β = 90.5°, as DFT relaxed it. It started from the Crystallography Open Database's entry 1520641, which PET-MAD relaxed first."], "structure_relaxed_by_PET_MAD": {"cell_angstrom": [[-4.863, -4.657, 0.0], [4.977, -9.314, 0.0], [0.0, 0.0, 28.845]], "elements": ["O", "O", "O", "O", "O", "O", "Zn", "Zn", "Zn", "W", "W", "W", "O", "O", "O", "O", "O", "O", "O", "O", "O", "O", "O", "O", "W", "W", "W", "Zn", "Zn", "Zn", "O", "O", "O", "O", "O", "O", "O", "O", "O", "O", "O", "O", "Zn", "Zn", "Zn", "W", "W", "W", "O", "O", "O", "O", "O", "O", "O", "O", "O", "O", "O", "O", "W", "W", "W", "Zn", "Zn", "Zn", "O", "O", "O", "O", "O", "O", "Co", "Co", "Co", "Co", "Co", "Co", "Co", "Co", "Co", "Co", "Co", "Co", "Co", "Co", "Co", "Co", "Co", "Co", "Co", "Co", "Co", "Co", "Co", "Co", "Co", "Co", "Co", "Co", "Co", "Co", "Co", "Co", "Co", "Co", "Co", "Co", "Co", "Co", "Co", "Co", "Co", "Co", "Co", "Co", "Co", "Co", "Co", "Co", "Co", "Co", "Co", "Co"], "positions_angstrom": [[-2.04, -8.113, 5.503], [-2.078, -3.456, 5.503], [2.861, -8.113, 5.503], [-0.279, -5.847, 5.5], [-0.317, -1.19, 5.5], [-0.241, -10.504, 5.5], [1.272, -4.651, 6.032], [-3.629, -4.651, 6.032], [1.31, -9.308, 6.032], [-1.161, -6.977, 6.558], [-1.199, -2.32, 6.558], [-1.122, -11.633, 6.558], [0.309, -3.357, 7.081], [0.385, -12.67, 7.081], [0.347, -8.014, 7.081], [-2.671, -5.949, 7.081], [2.268, -10.606, 7.081], [2.23, -5.949, 7.081], [-0.248, -5.97, 8.253], [-0.286, -1.313, 8.253], [-0.21, -10.627, 8.253], [-2.083, -7.998, 8.256], [-2.121, -3.341, 8.256], [2.818, -7.998, 8.256], [-3.616, -6.988, 8.725], [1.323, -11.645, 8.725], [1.285, -6.988, 8.725], [-1.186, -4.659, 9.477], [3.753, -9.316, 9.477], [-1.148, -9.316, 9.477], [-2.878, -5.79, 9.826], [2.062, -10.447, 9.826], [2.024, -5.79, 9.826], [0.503, -3.523, 9.826], [0.579, -12.837, 9.826], [0.541, -8.18, 9.826], [-1.904, -8.183, 11.244], [-1.932, -3.526, 11.256], [2.978, -8.178, 11.252], [-0.424, -5.803, 11.265], [-0.465, -1.134, 11.259], [-0.39, -10.452, 11.246], [1.251, -4.648, 11.472], [-3.629, -4.666, 11.465], [1.306, -9.32, 11.501], [-1.168, -7.005, 12.352], [-1.194, -2.334, 12.353], [-1.142, -11.635, 12.338], [0.364, -3.343, 12.812], [0.405, -12.682, 12.772], [0.376, -8.017, 12.846], [-2.721, -5.963, 12.803], [2.22, -10.638, 12.806], [2.173, -5.948, 12.782], [-0.27, -5.928, 14.005], [-0.311, -1.299, 14.037], [-0.27, -10.64, 13.998], [-2.025, -8.003, 14.01], [-2.072, -3.358, 14.009], [2.802, -8.021, 14.012], [1.269, -2.294, 14.4], [1.289, -11.704, 14.353], [1.303, -6.906, 14.383], [-1.142, -4.6, 15.222], [3.678, -9.33, 15.249], [-1.092, -9.268, 15.245], [-2.795, -5.867, 15.615], [1.897, -10.528, 15.589], [2.075, -5.75, 15.536], [0.578, -3.454, 15.625], [0.636, -12.884, 15.559], [0.624, -7.878, 15.829], [0.584, -15.711, 17.592], [0.308, -18.136, 17.381], [-0.92, -11.786, 17.568], [-1.257, -14.284, 17.639], [-1.624, -16.818, 17.575], [-2.045, -19.379, 17.373], [-2.399, -7.874, 17.582], [-2.755, -10.321, 17.43], [-3.143, -12.855, 17.465], [-3.424, -15.284, 17.448], [0.956, -13.161, 17.429], [-5.05, -11.471, 17.446], [-0.554, -9.338, 17.627], [0.187, -14.35, 19.424], [-0.205, -16.92, 19.416], [-1.407, -10.451, 19.416], [-1.759, -12.925, 19.422], [-2.104, -15.487, 19.445], [-2.478, -18.009, 19.361], [2.065, -15.811, 19.432], [-3.306, -9.04, 19.389], [-3.638, -11.492, 19.393], [-3.95, -14.023, 19.431], [0.542, -11.848, 19.387], [-0.569, -19.392, 19.271], [-1.0, -7.894, 19.423], [0.647, -15.713, 21.341], [0.291, -18.22, 21.341], [-0.893, -11.772, 21.341], [-1.25, -14.28, 21.341], [-1.606, -16.787, 21.341], [-1.962, -19.295, 21.341], [-2.433, -7.832, 21.341], [-2.79, -10.339, 21.341], [-3.146, -12.847, 21.341], [-3.503, -15.354, 21.341], [1.004, -13.205, 21.341], [-5.043, -11.414, 21.341], [-0.536, -9.265, 21.341], [0.134, -14.399, 23.345], [-0.223, -16.907, 23.345], [-1.406, -10.459, 23.345], [-1.763, -12.966, 23.345], [-2.119, -15.474, 23.345], [-2.476, -17.981, 23.345], [2.031, -15.832, 23.345], [-3.303, -9.026, 23.345], [-3.66, -11.533, 23.345], [-4.016, -14.041, 23.345], [0.49, -11.892, 23.345], [-0.579, -19.414, 23.345], [-1.05, -7.951, 23.345]]}, "structure_relaxed_by_DFT": {"cell_angstrom": [[-4.863, -4.657, 0.0], [4.977, -9.314, 0.0], [0.0, 0.0, 28.845]], "elements": ["O", "O", "O", "O", "O", "O", "Zn", "Zn", "Zn", "W", "W", "W", "O", "O", "O", "O", "O", "O", "O", "O", "O", "O", "O", "O", "W", "W", "W", "Zn", "Zn", "Zn", "O", "O", "O", "O", "O", "O", "O", "O", "O", "O", "O", "O", "Zn", "Zn", "Zn", "W", "W", "W", "O", "O", "O", "O", "O", "O", "O", "O", "O", "O", "O", "O", "W", "W", "W", "Zn", "Zn", "Zn", "O", "O", "O", "O", "O", "O", "Co", "Co", "Co", "Co", "Co", "Co", "Co", "Co", "Co", "Co", "Co", "Co", "Co", "Co", "Co", "Co", "Co", "Co", "Co", "Co", "Co", "Co", "Co", "Co", "Co", "Co", "Co", "Co", "Co", "Co", "Co", "Co", "Co", "Co", "Co", "Co", "Co", "Co", "Co", "Co", "Co", "Co", "Co", "Co", "Co", "Co", "Co", "Co", "Co", "Co", "Co", "Co"], "positions_angstrom": [[-2.04, -8.113, 5.503], [-2.078, -3.456, 5.503], [2.861, -8.113, 5.503], [-0.279, -5.847, 5.5], [-0.317, -1.19, 5.5], [-0.241, -10.504, 5.5], [1.272, -4.651, 6.032], [-3.629, -4.651, 6.032], [1.31, -9.308, 6.032], [-1.161, -6.977, 6.558], [-1.199, -2.32, 6.558], [-1.122, -11.633, 6.558], [0.309, -3.357, 7.081], [0.385, -12.67, 7.081], [0.347, -8.014, 7.081], [-2.671, -5.949, 7.081], [2.268, -10.606, 7.081], [2.23, -5.949, 7.081], [-0.248, -5.97, 8.253], [-0.286, -1.313, 8.253], [-0.21, -10.627, 8.253], [-2.083, -7.998, 8.256], [-2.121, -3.341, 8.256], [2.818, -7.998, 8.256], [-3.616, -6.988, 8.725], [1.323, -11.645, 8.725], [1.285, -6.988, 8.725], [-1.186, -4.659, 9.477], [3.753, -9.316, 9.477], [-1.148, -9.316, 9.477], [-2.878, -5.79, 9.826], [2.062, -10.447, 9.826], [2.024, -5.79, 9.826], [0.503, -3.523, 9.826], [0.579, -12.837, 9.826], [0.541, -8.18, 9.826], [-1.923, -8.192, 11.214], [-1.941, -3.537, 11.216], [2.982, -8.199, 11.205], [-0.43, -5.817, 11.226], [-0.457, -1.154, 11.226], [-0.392, -10.466, 11.211], [1.256, -4.672, 11.526], [-3.629, -4.682, 11.52], [1.306, -9.338, 11.532], [-1.18, -7.007, 12.333], [-1.198, -2.349, 12.333], [-1.142, -11.656, 12.315], [0.346, -3.372, 12.769], [0.405, -12.696, 12.733], [0.359, -8.052, 12.777], [-2.718, -5.981, 12.793], [2.224, -10.657, 12.767], [2.17, -6.0, 12.743], [-0.3, -6.004, 13.973], [-0.321, -1.33, 14.007], [-0.279, -10.671, 13.976], [-2.055, -8.046, 13.974], [-2.078, -3.398, 13.969], [2.828, -8.064, 13.962], [1.241, -2.357, 14.392], [1.299, -11.719, 14.34], [1.276, -7.032, 14.359], [-1.16, -4.678, 15.202], [3.701, -9.345, 15.281], [-1.177, -9.354, 15.225], [-2.879, -5.974, 15.672], [1.945, -10.566, 15.549], [1.98, -5.83, 15.479], [0.527, -3.547, 15.532], [0.64, -12.904, 15.507], [0.6, -8.107, 15.655], [0.629, -15.59, 17.64], [0.334, -18.078, 17.466], [-0.876, -11.683, 17.65], [-1.254, -14.173, 17.748], [-1.597, -16.722, 17.673], [-1.978, -19.234, 17.458], [-2.373, -7.745, 17.646], [-2.717, -10.232, 17.466], [-3.113, -12.78, 17.482], [-3.44, -15.269, 17.538], [0.977, -13.115, 17.531], [-5.014, -11.32, 17.638], [-0.474, -9.166, 17.639], [0.258, -14.257, 19.561], [-0.102, -16.794, 19.524], [-1.284, -10.3, 19.542], [-1.644, -12.798, 19.596], [-2.022, -15.38, 19.586], [-2.389, -17.899, 19.502], [2.149, -15.703, 19.512], [-3.2, -8.917, 19.479], [-3.517, -11.384, 19.462], [-3.848, -13.899, 19.497], [0.618, -11.75, 19.503], [-0.474, -19.264, 19.489], [-0.92, -7.809, 19.561], [0.664, -15.654, 21.57], [0.307, -18.161, 21.57], [-0.877, -11.713, 21.57], [-1.233, -14.221, 21.57], [-1.59, -16.728, 21.57], [-1.946, -19.236, 21.57], [-2.417, -7.773, 21.57], [-2.773, -10.28, 21.57], [-3.13, -12.788, 21.57], [-3.486, -15.295, 21.57], [1.02, -13.146, 21.57], [-5.027, -11.355, 21.57], [-0.52, -9.206, 21.57], [0.15, -14.34, 23.573], [-0.206, -16.848, 23.573], [-1.39, -10.4, 23.573], [-1.747, -12.907, 23.573], [-2.103, -15.415, 23.573], [-2.46, -17.922, 23.573], [2.047, -15.773, 23.573], [-3.287, -8.967, 23.573], [-3.643, -11.474, 23.573], [-4.0, -13.982, 23.573], [0.507, -11.832, 23.573], [-0.563, -19.355, 23.573], [-1.034, -7.892, 23.573]]}, "run_times": ["search of a film's placings with PET-MAD (124 atoms): 170 s on 16 vCPUs (AMD EPYC).", "r²SCAN+rVV10 relaxation of a slab (124 atoms): 754 s on 60 vCPUs (AMD EPYC).", "r²SCAN+rVV10 relaxation of a slab, 4 runs (52 to 72 atoms): 35 to 823 s each on 16 vCPUs (AMD EPYC).", "r²SCAN+rVV10 levels of a slab (124 atoms): 142 s on 60 vCPUs (Intel Xeon)."]}